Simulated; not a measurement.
{"formula": "Y5Rh3", "space_group": "P-1", "property": "Bader charges", "method": {"name": "r²SCAN, with Bader's analysis of the density", "program": "our DFT code", "known_error": "In our tests on over 100 crystals, our DFT code's and VASP's mean charges of an element differed by 0.01 e in the median, and by about 0.3 e at most, in perchlorates, where our DFT code's match a calculation with all the electrons."}, "notes": ["Sites are numbered by element in the order of the structure's list, and are given only where an element's atoms differ by 0.05 e or more.", "A Bader charge is not an oxidation state: in a salt it's usually smaller, and in an alloy it also counts how the atoms share the space.", "Our own script averages the atoms' charges, and gives any maximum of the density on a bond between two like atoms of a non-metal or metalloid to those atoms.", "Electrons between the atoms, as in an electride, count as an atom's unless the density has a maximum there."], "caution": "The crystal's structure or ground state is in some doubt; see the notes after the results.", "values": {"mean_charges_e": {"Y": 1.42, "Rh": -2.36}, "charges_of_unlike_sites_e": {"Y1": 1.46, "Y2": 1.48, "Y3": 1.37, "Y4": 1.54, "Y5": 1.24, "Rh1": -2.29, "Rh2": -2.1, "Rh3": -2.69}, "mean_basin_volumes_Å3": {"Y": 18.6, "Rh": 33.9}}, "structure": {"cell": {"a": 6.313, "b": 7.434, "c": 8.607, "alpha": 88.14, "beta": 78.84, "gamma": 78.89}, "sites": [["Y", "2i", 0.0019, 0.2011, 0.1545], ["Y", "2i", 0.1105, 0.3237, 0.74], ["Y", "2i", 0.2685, 0.9512, 0.4611], ["Y", "2i", 0.4056, 0.4051, 0.3178], ["Y", "2i", 0.4327, 0.7934, 0.06], ["Rh", "2i", 0.0419, 0.667, 0.5446], ["Rh", "2i", 0.2374, 0.5023, 0.0046], ["Rh", "2i", 0.3799, 0.9709, 0.7696]], "relaxed_in": "r²SCAN", "starting_structure": "a calculated one from the Alexandria database"}, "ground_state": {"method": "r²SCAN", "program": "our DFT code", "energy_above_hull_meV_per_atom": 20, "magnetic_order": "none"}, "notes_on_the_results": {"notes": ["The remaining notes are on the crystal's structure and ground state.", "The crystal lies 20 meV per atom above another structure of this formula, one built by analogy with a form of Y₅Ir₃, in space group P4/ncc."]}, "run_times": {"this_property": ["Our DFT code, r²SCAN single point with Bader charges (16 atoms, 240 k-points): 49 s on 16 vCPUs (Intel Xeon)."]}}